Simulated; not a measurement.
{"property": "adsorption energy", "adsorbate": "CoCp2", "adsorbate_name": "bis(cyclopentadienyl)cobalt", "adsorbate_formula": "C10H10Co", "surface": "W(110), with half a layer of O in threefold hollows (2×1)", "series": ["Adsorption of the compounds MCp2 on W(110), with half a layer of O in threefold hollows (2×1), changing the central atom M", "Adsorption of CoCp2 on metals with adsorbed O, changing the metal, with its usual cover of O"], "definition": "The energy of the slab with one adsorbate, less those of the relaxed clean slab and the free adsorbate, so that a negative one means binding. It has no zero-point, thermal or spin–orbit term.", "method": "Plane-wave PAW DFT in our DFT code, with a dipole correction and Gaussian smearing of 0.2 eV, extrapolated to none. r²SCAN+rVV10 relaxed the slabs at a cutoff of 570 eV with a Γ-centred 3×3 mesh. rev-vdW-DF2 and vdW-DF2 each relaxed the lowest structure and its references again, with no search of its own (so a looser form may be lower in it) and with the slab scaled to its own lattice, at 510 eV (570 for vdW-DF2). VASP 6.6.1 repeated the main single points at 600 eV, from two starts of the spins and with a free moment. Its slabs had real-space projectors, and each of their starts began with a rough run in RPBE. In at least one of VASP's single points the second start didn't finish, so the first was taken. The free adsorbate is in a box, at Γ with 0.01 eV of smearing, relaxed from a conformer that the learned potential OrbMol chose. Our DFT code's cutoffs are the middle of a smooth edge, and its single points have its search for lower electronic states. Its runs with the adsorbate are spin-polarised, with a free moment.", "slab": "The slab was cut from the bulk crystal, with 4 atomic layers. The lowest 2 are held at the bulk's places. Its cell has 64 W and 8 O, and one adsorbate on one side, which is 0.88 per nm².", "search": "The learned potential PET-MAD with D3 and another learned potential proposed poses from 240 starts and 48 further moves. DFT took a few steps in 14 trials, and went on to relax 4. The search was for the whole molecule, and didn't look for its reactions, whose products may lie much lower. A further search with PET-MAD, from 80 more starts, let the molecule's ligands slip on its metal, and DFT's trials include its best whole poses. Starts were put in contact, so a barrier may lie between the gas and a structure here.", "known_errors": "This sort of face wasn't checked against measurements. On others r²SCAN+rVV10 mostly bound small adsorbates too strongly, with mean errors of 23% for atoms, radicals and CO on bare metals, 31% for other molecules there and 41% on bare conducting compounds. Against the RPA on its own structures, on Cu, Ru, Mo and TiN, r²SCAN+rVV10 bound molecules more strongly by 0.42 eV on average (44%, in 38 cases), and atoms and radicals by 0.45 eV (12%, in 17). rev-vdW-DF2 did so by 21% and 13%. In 70 random cases, two searches that were at least as thorough as this one differed by over 0.05 eV in five (by up to 1.2 eV, or about 50%), and in a sixth only one of them found a minimum with the molecule whole. So a lower structure is missed in a few per cent or more. In 25 cases, 1.3 to 2 times the area moved the energy by 0.02 eV on average (1%), and 0.19 at most. On ten metallic faces two more held layers moved CO's and O's energies by 0.06 eV on average (2%), and by 0.13 at most.", "adsorption_energy_eV": {"r²SCAN+rVV10": -1.33, "rev-vdW-DF2": -1.36, "vdW-DF2": -1.06, "r²SCAN+rVV10 in VASP": -1.36}, "agreement": "The 3 functionals agree on the sign. They span 0.30 eV, or 23% of r²SCAN+rVV10's value.", "log10_of_the_desorption_rate_per_s": {"about": "Only an estimate, which takes the binding energy for the barrier. Its prefactor of 1e16 per second is assumed, and could be off by two or three powers of ten. Each 0.1 eV of error in the energy is about another, and r²SCAN+rVV10 mostly binds too strongly, so the true rate is probably higher, and may lie outside the range. A reaction may come first.", "150 °C": {"r²SCAN+rVV10": 0, "range_over_the_functionals": [0, 3]}, "300 °C": {"r²SCAN+rVV10": 4, "range_over_the_functionals": [4, 7]}}, "in_r²SCAN+rVV10": {"geometry": {"about": "A bond here is a distance within 0.4 Å of the sum of two covalent radii, or 0.3 Å with H.", "binding": "No atom of it is within bonding distance of the surface, and it has no ordinary hydrogen bond.", "pair_that_comes_nearest_to_a_bond_ang": {"adsorbate C to surface W": 3.27}, "height_of_its_lowest_C_over_the_outermost_O_ang": 1.94, "its_most_changed_bonds_free_and_adsorbed_ang": {"Co–C": [[2.123, 2.042], [2.109, 2.035], [2.11, 2.038], [2.123, 2.052]], "C–C": [[1.405, 1.427], [1.405, 1.425], [1.442, 1.425], [1.414, 1.429]]}, "largest_move_in_the_slab_but_for_H_ang": {"O": 0.03}, "shortest_distance_to_its_periodic_images_ang": 6.31}, "parts_of_the_energy_eV": {"straining_the_slab": 0.03, "straining_the_adsorbate": 0.13, "between_its_periodic_images_without_the_slab": 0.0, "joining_the_two_in_those_shapes": -1.49}, "rVV10's_term_within_the_whole_eV": -0.57, "bader_charges_e": {"net_on_the_adsorbate's_atoms": 0.51}, "dipole_of_the_free_adsorbate_debye": 0.04, "work_function_clean_and_covered_eV": [5.13, 2.92], "d_band_centre_of_the_clean_site_from_the_fermi_level_eV": {"W": -0.18}, "moments_muB": {"free_adsorbate": 1.0, "clean_slab": 0.0, "slab_with_the_adsorbate": 0.36, "of_which_on_the_adsorbate_by_hirshfeld": 0.31}, "other_relaxed_structures": [{"binding": "No atom of it is within bonding distance of the surface, and it has no ordinary hydrogen bond.", "energy_from_the_same_zero_eV": -1.28}], "structure": {"about": "In Å, from the slab's nearest atom, with z along the outward normal.", "cell_ang": [[10.951, 0.0, 0.0], [-3.65, 10.325, 0.0], [0.0, 0.0, 29.0]], "adsorbate": ["Co -3.22 1.17 3.82", "C -2.52 0.23 5.51", "C -3.74 0.91 5.80", "C -3.54 2.29 5.49", "C -2.20 2.47 5.04", "C -1.58 1.19 5.03", "H -2.36 -0.84 5.59", "H -4.65 0.46 6.14", "H -4.29 3.07 5.57", "H -1.76 3.39 4.70", "H -0.58 0.97 4.69", "C -4.67 0.38 2.63", "C -4.54 1.78 2.40", "C -3.22 2.03 1.93", "C -2.51 0.79 1.94", "C -3.42 -0.23 2.35", "H -5.57 -0.13 2.96", "H -5.32 2.51 2.52", "H -2.78 3.00 1.75", "H -1.46 0.66 1.72", "H -3.19 -1.28 2.44"], "nearest_atoms_of_the_slab": ["O 0.00 0.00 0.00", "O -0.89 2.59 0.00", "O -6.39 2.58 -0.01", "O -5.48 0.00 -0.02", "O -1.83 5.16 0.00", "O -4.57 -2.58 -0.01", "W -2.36 1.76 -1.21", "W -1.44 -0.82 -1.22", "W -3.27 4.35 -1.22", "W -4.99 1.66 -1.17", "W 0.50 1.66 -1.17", "W -4.07 -0.93 -1.17"]}}, "as_the_other_functionals_relaxed_it": {"rev-vdW-DF2": {"lattice_longer_by_percent": 0.3, "distance_from_its_C_to_W_ang": 3.31}, "vdW-DF2": {"lattice_longer_by_percent": 2.7, "distance_from_its_C_to_W_ang": 3.56}}, "orbital_levels_from_the_vacuum_eV": {"about": "An empty level within 1.2 eV of the vacuum is left out.", "r²SCAN+rVV10": {"free_adsorbate": {"highest_filled": -3.04, "lowest_empty": -2.17}}}, "runs_below": "They are those on the slab with its adsorbate, and any that ran out of memory. The references' had like inputs, and are left out with their warnings. The first steps were stopped after six on purpose, which our DFT code can call a failure.", "run_times": ["relaxations with a learned potential, and not DFT (93 atoms): 35 s on one shared H100.", "search for poses with the learned potential PET-MAD-S 1.6.0 and D3, 2 runs (93 atoms): 842 to 1,542 s each on 16 vCPUs (AMD EPYC, Intel Xeon).", "r²SCAN+rVV10 first steps from several poses in our DFT code, 4 runs (93 atoms): 2,830 to 8,090 s each on 16 vCPUs (AMD EPYC, Intel Xeon).", "r²SCAN+rVV10 relaxation in our DFT code, 4 runs (93 atoms): 2,073 to 5,690 s each on 16 vCPUs (AMD EPYC, Intel Xeon).", "run in our DFT code that needed more memory: 674 s on 16 vCPUs (AMD EPYC).", "r²SCAN+rVV10 single point in our DFT code (93 atoms): 1,204 s on 32 vCPUs (Intel Xeon).", "r²SCAN+rVV10 single point in our DFT code, 2 runs (93 atoms): 632 to 989 s each on 16 vCPUs (AMD EPYC, Intel Xeon).", "run in our DFT code that needed more memory: 581 s on 8 vCPUs (Intel Xeon).", "rev-vdW-DF2 relaxation in our DFT code (93 atoms): 2,055 s on 16 vCPUs (Intel Xeon).", "rev-vdW-DF2 single point in our DFT code (93 atoms): 176 s on 16 vCPUs (Intel Xeon).", "vdW-DF2 relaxation in our DFT code (93 atoms): 1,740 s on 16 vCPUs (AMD EPYC).", "vdW-DF2 single point in our DFT code (93 atoms): 468 s on 32 vCPUs (Intel Xeon)."]}